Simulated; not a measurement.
{"material": "amorphous Zr₀.₈Ba₀.₂O₁.₁N₀.₄₇ on GaN", "family": "amorphous insulators on GaN and silicon carbide", "design": {"channel": "GaN", "host": "Zr", "guest": "Ba", "share": 0.2, "nitrogen": 0.3}, "what": "one cell of amorphous Zr₀.₈Ba₀.₂O₁.₁N₀.₄₇", "formula": "Ba8Zr31N18O43", "method": "Quenched from the melt with the learned potential PET-MAD, which also gave the vibrations, and relaxed with its cell in r²SCAN (our DFT code). The gap with vibrations is from one snapshot, so its difference from the gap at rest is noisy. A gap is at Γ. It passes over one filled level for every 20 anions, and up to as many empty ones that are spread over fewer than ten atoms. The optical permittivity is from r²SCAN in VASP.", "check_against_measurements": {"summary": "Barriers for holes were compared with 18 photoemission values from three groups, mostly of simple oxides on GaN. A change of insulator within one group's values was 0.63 eV off, against 1.03 eV for predicting no change, but among the metal oxides alone it was hardly better than predicting no change. Barriers for electrons failed the same check (1.6 eV off, no better than no change), and oxynitrides, the interface's own dipole and the other properties are unchecked.", "properties": {"barrier for holes": {"bar": "missed, with an error in a change of 0.63 eV, where 0.5 was allowed and predicting no change gives 1.03", "least_change_taken_as_resolved": "0.65 eV"}}, "failed": {"barrier for electrons": "an error in a change of 1.63 eV, against a bar of 0.50 and 1.60 for predicting no change"}}, "known_limit": "Against 12 measured cases on GaN and SiC, ten of this method's conduction edges were within about 0.8 eV, as often high as low. MgO's was about 3 eV too low, and that of an oxide of Al and Ti 1.5 eV too high. So a change in the barrier for electrons between insulators was no better than predicting none.", "caveats": ["By our own rule, a cell is partly crystallised if its cations' strongest Bragg peak is over half a perfect crystal's. Glassy ones have 0.15 to 0.4 of it, and some lie between.", "The hybrid's gaps of these glasses can miss those of real films by about 2 eV either way. Silica's is 9.9 eV against a measured 8.9 (Afanas'ev and Stesmans, 2000), and MgO's barriers on GaN are 2.3 eV for holes and 0.1 for electrons, against a measured 1.2 and 2.8 (Supardan and colleagues, 2019)."], "quench_ps": 13.8, "partly_crystallised": false, "density_g_cm3": 5.031, "optical_permittivity_zz": 4.764, "gap_ev": {"r2scan": 3.185, "hse06": 3.971, "dielectric_dependent_pbe0": 4.404, "dielectric_dependent_pbe0_with_vibrations": 4.397}, "cations": {"Ba": {"anions_around": 6.375, "median_bond_angstrom": 2.765}, "Zr": {"anions_around": 5.645, "median_bond_angstrom": 2.125}}, "largest_force_left_ev_angstrom": 0.038, "structure_from_learned_potential": {"lattice_angstrom": [[11.69, 0.0, 0.0], [0.0, 11.69, 0.0], [0.0, 0.0, 11.69]], "sites_fractional": [["Ba", 0.6396, 0.6009, 0.9181], ["Zr", 0.0157, 0.4492, 0.8918], ["Ba", 0.0947, 0.1677, 0.3675], ["Zr", 0.9972, 0.9735, 0.8424], ["Zr", 0.2042, 0.4366, 0.6593], ["O", 0.6878, 0.8791, 0.9104], ["N", 0.2447, 0.7071, 0.9684], ["Zr", 0.6754, 0.0681, 0.9246], ["O", 0.5998, 0.3993, 0.5064], ["O", 0.7014, 0.2415, 0.9217], ["O", 0.7624, 0.7234, 0.0869], ["N", 0.8646, 0.0374, 0.9565], ["O", 0.4449, 0.6917, 0.8246], ["Zr", 0.4124, 0.031, 0.3962], ["O", 0.718, 0.5031, 0.1168], ["O", 0.6109, 0.3917, 0.7525], ["O", 0.6863, 0.0562, 0.7356], ["O", 0.8957, 0.179, 0.7507], ["Zr", 0.3707, 0.8174, 0.9285], ["N", 0.4976, 0.1326, 0.5527], ["Zr", 0.8262, 0.073, 0.6014], ["N", 0.1197, 0.8468, 0.2189], ["Ba", 0.6689, 0.3058, 0.1419], ["N", 0.5556, 0.9512, 0.3068], ["Zr", 0.2315, 0.9149, 0.6114], ["O", 0.1985, 0.439, 0.9742], ["Zr", 0.7368, 0.8486, 0.7483], ["Zr", 0.7642, 0.2994, 0.771], ["O", 0.1436, 0.9281, 0.938], ["O", 0.3424, 0.9748, 0.011], ["O", 0.9425, 0.6789, 0.5524], ["O", 0.2038, 0.3501, 0.2141], ["O", 0.3575, 0.4626, 0.7629], ["Zr", 0.3655, 0.3373, 0.2705], ["N", 0.1199, 0.5786, 0.773], ["Zr", 0.4797, 0.9601, 0.1402], ["Zr", 0.4411, 0.7658, 0.662], ["Zr", 0.1834, 0.9697, 0.1185], ["O", 0.5091, 0.0793, 0.8684], ["O", 0.8334, 0.9307, 0.2022], ["Zr", 0.0955, 0.681, 0.6134], ["O", 0.4155, 0.4856, 0.3323], ["N", 0.7469, 0.0054, 0.4552], ["O", 0.0961, 0.8157, 0.7369], ["O", 0.1606, 0.2717, 0.5741], ["Zr", 0.8634, 0.589, 0.1154], ["Zr", 0.2378, 0.8412, 0.3455], ["Zr", 0.2566, 0.063, 0.8611], ["O", 0.8584, 0.4305, 0.8052], ["O", 0.1399, 0.0305, 0.7105], ["Zr", 0.6236, 0.233, 0.4864], ["O", 0.8832, 0.9352, 0.7012], ["N", 0.358, 0.3876, 0.5573], ["Zr", 0.329, 0.5846, 0.46], ["N", 0.0944, 0.1228, 0.1343], ["O", 0.4453, 0.52, 0.0022], ["N", 0.5897, 0.8691, 0.6505], ["N", 0.6323, 0.0432, 0.0964], ["O", 0.9368, 0.8242, 0.9221], ["Zr", 0.0849, 0.7157, 0.8876], ["Zr", 0.3284, 0.2152, 0.5632], ["Zr", 0.0591, 0.1904, 0.6973], ["N", 0.3583, 0.911, 0.7608], ["O", 0.7342, 0.6849, 0.7397], ["O", 0.0853, 0.1328, 0.875], ["O", 0.6775, 0.7321, 0.416], ["Ba", 0.9258, 0.8034, 0.3663], ["Zr", 0.8166, 0.8792, 0.0398], ["Zr", 0.3146, 0.5519, 0.9071], ["Zr", 0.4945, 0.4527, 0.635], ["O", 0.6276, 0.1956, 0.3247], ["N", 0.3214, 0.9806, 0.2478], ["O", 0.2506, 0.053, 0.5006], ["O", 0.9453, 0.61, 0.2549], ["N", 0.4125, 0.8923, 0.5046], ["N", 0.1717, 0.5408, 0.525], ["O", 0.9794, 0.1215, 0.5493], ["O", 0.3496, 0.207, 0.3803], ["N", 0.9891, 0.5954, 0.9882], ["Zr", 0.1632, 0.2813, 0.0572], ["Ba", 0.156, 0.5948, 0.1785], ["Ba", 0.5417, 0.6484, 0.2277], ["Zr", 0.7177, 0.0457, 0.2681], ["N", 0.9927, 0.3204, 0.02], ["O", 0.8376, 0.1712, 0.2081], ["O", 0.4858, 0.8058, 0.065], ["O", 0.0924, 0.3464, 0.7648], ["N", 0.3093, 0.6904, 0.3269], ["O", 0.338, 0.1568, 0.7292], ["Zr", 0.5034, 0.029, 0.7021], ["Ba", 0.4602, 0.297, 0.914], ["O", 0.4512, 0.2915, 0.1409], ["Ba", 0.7672, 0.5723, 0.5575], ["O", 0.1278, 0.8372, 0.4897], ["Zr", 0.9361, 0.1591, 0.0686], ["Zr", 0.614, 0.8769, 0.4644], ["O", 0.4794, 0.6125, 0.5719], ["O", 0.7559, 0.2414, 0.5953], ["O", 0.2819, 0.7298, 0.6036], ["O", 0.2821, 0.1941, 0.9679]]}, "structure_after_r2scan": {"lattice_angstrom": [[11.545, -0.048, 0.226], [-0.048, 12.21, -0.161], [0.226, -0.161, 11.403]], "sites_fractional": [["Ba", 0.6511, 0.6012, 0.897], ["Zr", 0.0139, 0.4448, 0.9057], ["Ba", 0.1033, 0.1743, 0.3722], ["Zr", 0.0024, 0.9503, 0.8354], ["Zr", 0.2064, 0.4293, 0.6618], ["O", 0.6839, 0.8792, 0.8911], ["N", 0.231, 0.701, 0.9789], ["Zr", 0.6865, 0.0693, 0.9128], ["O", 0.6149, 0.4016, 0.5043], ["O", 0.6975, 0.2389, 0.9185], ["O", 0.7386, 0.7313, 0.0758], ["N", 0.8671, 0.0264, 0.9452], ["O", 0.4305, 0.6985, 0.8266], ["Zr", 0.4068, 0.0315, 0.3926], ["O", 0.7133, 0.5139, 0.1276], ["O", 0.6094, 0.3974, 0.7553], ["O", 0.6882, 0.0453, 0.7271], ["O", 0.8907, 0.1915, 0.7558], ["Zr", 0.3451, 0.8219, 0.9289], ["N", 0.5015, 0.126, 0.5516], ["Zr", 0.8258, 0.0736, 0.5986], ["N", 0.1176, 0.8487, 0.2255], ["Ba", 0.6981, 0.3155, 0.1441], ["N", 0.5556, 0.9671, 0.3004], ["Zr", 0.2355, 0.9143, 0.6077], ["O", 0.2017, 0.4442, 0.9906], ["Zr", 0.7333, 0.8472, 0.7279], ["Zr", 0.7634, 0.3086, 0.772], ["O", 0.1546, 0.9231, 0.9416], ["O", 0.3432, 0.9837, 0.0109], ["O", 0.95, 0.6782, 0.5524], ["O", 0.2126, 0.3487, 0.2318], ["O", 0.3545, 0.47, 0.764], ["Zr", 0.3769, 0.3406, 0.2852], ["N", 0.1123, 0.571, 0.7793], ["Zr", 0.4821, 0.9593, 0.1295], ["Zr", 0.4411, 0.7651, 0.6625], ["Zr", 0.181, 0.9702, 0.1263], ["O", 0.5131, 0.0824, 0.8714], ["O", 0.835, 0.9257, 0.2025], ["Zr", 0.099, 0.6728, 0.6191], ["O", 0.4235, 0.4885, 0.3405], ["N", 0.7527, 0.0022, 0.451], ["O", 0.0923, 0.803, 0.7461], ["O", 0.1644, 0.2682, 0.5825], ["Zr", 0.8441, 0.6147, 0.1288], ["Zr", 0.2432, 0.8333, 0.3422], ["Zr", 0.2548, 0.0631, 0.869], ["O", 0.8535, 0.432, 0.8289], ["O", 0.1384, 0.0218, 0.7152], ["Zr", 0.6225, 0.2374, 0.4877], ["O", 0.8874, 0.9359, 0.6914], ["N", 0.3703, 0.3708, 0.5644], ["Zr", 0.3328, 0.5922, 0.4595], ["N", 0.1031, 0.1237, 0.1364], ["O", 0.4512, 0.5306, 0.0017], ["N", 0.5818, 0.8727, 0.6388], ["N", 0.6497, 0.0185, 0.0851], ["O", 0.9339, 0.8173, 0.9296], ["Zr", 0.073, 0.7027, 0.8996], ["Zr", 0.3335, 0.2076, 0.5695], ["Zr", 0.0584, 0.1853, 0.7088], ["N", 0.356, 0.9091, 0.7601], ["O", 0.7204, 0.6898, 0.7097], ["O", 0.0754, 0.1191, 0.8823], ["O", 0.6727, 0.748, 0.3974], ["Ba", 0.9296, 0.8273, 0.3812], ["Zr", 0.7976, 0.8846, 0.0381], ["Zr", 0.3156, 0.5583, 0.9142], ["Zr", 0.4998, 0.4567, 0.6324], ["O", 0.6468, 0.1999, 0.3235], ["N", 0.3189, 0.9756, 0.2471], ["O", 0.2497, 0.0564, 0.5067], ["O", 0.9148, 0.6258, 0.2797], ["N", 0.4008, 0.8916, 0.4946], ["N", 0.1793, 0.5324, 0.5281], ["O", 0.9863, 0.1201, 0.5551], ["O", 0.3569, 0.2032, 0.3799], ["N", 0.9806, 0.5889, 0.0071], ["Zr", 0.1705, 0.2906, 0.0688], ["Ba", 0.136, 0.5852, 0.1973], ["Ba", 0.5221, 0.6417, 0.199], ["Zr", 0.725, 0.0478, 0.2607], ["N", 0.0004, 0.3149, 0.0275], ["O", 0.8424, 0.1608, 0.188], ["O", 0.466, 0.8104, 0.061], ["O", 0.0942, 0.3408, 0.777], ["N", 0.3053, 0.6825, 0.3198], ["O", 0.3403, 0.1442, 0.7334], ["Zr", 0.5011, 0.0276, 0.7038], ["Ba", 0.4639, 0.3016, 0.9185], ["O", 0.469, 0.3056, 0.1483], ["Ba", 0.7662, 0.5882, 0.4986], ["O", 0.1326, 0.836, 0.4906], ["Zr", 0.955, 0.1502, 0.0488], ["Zr", 0.6087, 0.8855, 0.4512], ["O", 0.482, 0.6118, 0.5725], ["O", 0.7536, 0.2353, 0.5953], ["O", 0.2828, 0.7265, 0.599], ["O", 0.2789, 0.2029, 0.9637]]}, "run_times": ["r²SCAN and HSE06 on the channel's crystal in our DFT code (4 atoms): 11 s on 16 vCPUs (Intel Xeon).", "melt, quench and vibrations of the glass with PET-MAD, 6 runs (100 atoms): 878 to 2,036 s each on 4 vCPUs (AMD EPYC, Intel Xeon).", "r²SCAN relaxation of the glass in our DFT code, 6 runs (100 atoms): 251 to 513 s each on 16 vCPUs (AMD EPYC, Intel Xeon).", "levels of the glass in our DFT code, once with HSE06 and twice with dielectric-dependent PBE0, 6 runs (100 atoms): 338 to 525 s each on 16 vCPUs (AMD EPYC, Intel Xeon).", "melt and quench of the insulator on the channel with PET-MAD, 10 runs (281 atoms): 863 to 5,090 s each on 16 vCPUs (AMD EPYC, Intel Xeon).", "r²SCAN relaxation of the stack in our DFT code, 10 runs (371 atoms): 368 to 1,240 s each on 16 vCPUs (AMD EPYC, Intel Xeon)."]}